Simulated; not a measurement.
{"series": "Ions by the loss of Cl from SbClₙ, in the gas", "what_changes": "the number of Cl ligands, n", "about": "These values are gathered from the members' own records, and the series may have further members that aren't given here. A pair of members is compared in the methods that have both. The methods disagree on it if two put it in opposite orders, each by more than any stated margin, and it's otherwise too close to tell if one is within that margin. Signs are counted likewise. A percentage is null where the mean size is within the margin. Agreement between methods doesn't show that they're right.", "quantities": [{"quantity": "the threshold at 0 K of dissociative attachment, with the electron on what is lost, in eV", "methods_and_checks": ["A threshold is the least energy that an electron has to bring for the parts at rest, with no barrier or resonance calculated, and a negative one means that the step gives out energy. Single points in PySCF, in a triple-zeta basis with diffuse functions (quadruple zeta for CCSD(T)), on ωB97X-D3(BJ) structures, with a shared spin–orbit shift and, unless the value is vertical, zero-point energy. A member may never have been made. Each ion has the lowest form that any start reached. Other isomers weren't searched for, and may lie lower. Thresholds of attachment aren't checked against measurements."], "members": [{"member": "e⁻ + SbCl → Sb + Cl⁻", "ωB97M-V": -0.43, "PBE0-D3(BJ)": -0.34, "r²SCAN-D4": -0.35, "B2GP-PLYP-D3(BJ)": -0.43, "CCSD(T)": -0.54}, {"member": "e⁻ + SbCl2 → SbCl + Cl⁻", "ωB97M-V": -0.36, "PBE0-D3(BJ)": -0.27, "r²SCAN-D4": -0.3, "B2GP-PLYP-D3(BJ)": -0.34, "CCSD(T)": -0.38}, {"member": "e⁻ + SbCl4 → SbCl3 + Cl⁻", "ωB97M-V": -2.71, "PBE0-D3(BJ)": -2.5, "r²SCAN-D4": -2.47, "B2GP-PLYP-D3(BJ)": -2.65, "CCSD(T)": -2.69}, {"member": "e⁻ + SbCl5 → SbCl4 + Cl⁻", "ωB97M-V": -1.18, "PBE0-D3(BJ)": -1.2, "r²SCAN-D4": -1.26, "B2GP-PLYP-D3(BJ)": -1.15, "CCSD(T)": -0.99}], "agreement": {"margin": 0.05, "all methods": {"on_each_member's_sign": {"agree": 4, "disagree": 0}, "on_each_pair's_order": {"agree": 5, "disagree": 0, "too_close_to_tell": 1}}, "PBE0-D3(BJ) against ωB97M-V": {"on_each_member's_sign": {"agree": 4, "disagree": 0}, "on_each_pair's_order": {"agree": 6, "disagree": 0}, "mean_difference": 0.0925, "mean_absolute_difference_as_percent_of_the_mean_size": 8.8, "mean_absolute_difference_in_changes_between_members_as_percent_of_their_mean_size": 8.8}, "r²SCAN-D4 against ωB97M-V": {"on_each_member's_sign": {"agree": 4, "disagree": 0}, "on_each_pair's_order": {"agree": 5, "disagree": 0, "too_close_to_tell": 1}, "mean_difference": 0.075, "mean_absolute_difference_as_percent_of_the_mean_size": 9.8, "mean_absolute_difference_in_changes_between_members_as_percent_of_their_mean_size": 12.6}, "B2GP-PLYP-D3(BJ) against ωB97M-V": {"on_each_member's_sign": {"agree": 4, "disagree": 0}, "on_each_pair's_order": {"agree": 6, "disagree": 0}, "mean_difference": 0.0275, "mean_absolute_difference_as_percent_of_the_mean_size": 2.4, "mean_absolute_difference_in_changes_between_members_as_percent_of_their_mean_size": 2.4}, "CCSD(T) against ωB97M-V": {"on_each_member's_sign": {"agree": 4, "disagree": 0}, "on_each_pair's_order": {"agree": 6, "disagree": 0}, "mean_difference": 0.02, "mean_absolute_difference_as_percent_of_the_mean_size": 7.3, "mean_absolute_difference_in_changes_between_members_as_percent_of_their_mean_size": 12.1}}}, {"quantity": "the threshold at 0 K of dissociative ionisation, in eV", "methods_and_checks": ["A threshold is the least energy that an electron has to bring for the parts at rest, with no barrier or resonance calculated, and a negative one means that the step gives out energy. Single points in PySCF, in a triple-zeta basis with diffuse functions (quadruple zeta for CCSD(T)), on ωB97X-D3(BJ) structures, with a shared spin–orbit shift and, unless the value is vertical, zero-point energy. A member may never have been made. Each ion has the lowest form that any start reached. Other isomers weren't searched for, and may lie lower. The check that follows covers only the members that are marked as within it. On 16 measured thresholds of dissociative ionisation (of halomethanes, three hydrides and three carbonyls), ωB97M-V is off by a mean of 0.25 eV (2.1%), which passes the limit of 3% that was set beforehand, as do its trends."], "members": [{"member": "e⁻ + SbCl → Sb⁺ + Cl + 2 e⁻", "note": "One determinant may give only part of the spin–orbit lowering of the free Sb⁺, so thresholds that produce it may be too high.", "ωB97M-V": 11.74, "PBE0-D3(BJ)": 11.92, "r²SCAN-D4": 12.09, "B2GP-PLYP-D3(BJ)": 11.68, "CCSD(T)": 11.69}, {"member": "e⁻ + SbCl2 → SbCl⁺ + Cl + 2 e⁻", "ωB97M-V": 11.58, "PBE0-D3(BJ)": 11.66, "r²SCAN-D4": 11.74, "B2GP-PLYP-D3(BJ)": 11.51, "CCSD(T)": 11.52}, {"member": "e⁻ + SbCl5 → SbCl4⁺ + Cl + 2 e⁻", "ωB97M-V": 10.59, "PBE0-D3(BJ)": 10.6, "r²SCAN-D4": 10.68, "B2GP-PLYP-D3(BJ)": 10.54, "CCSD(T)": 10.57}], "agreement": {"margin": 0.05, "all methods": {"on_each_member's_sign": {"agree": 3, "disagree": 0}, "on_each_pair's_order": {"agree": 3, "disagree": 0}}, "PBE0-D3(BJ) against ωB97M-V": {"on_each_member's_sign": {"agree": 3, "disagree": 0}, "on_each_pair's_order": {"agree": 3, "disagree": 0}, "mean_difference": 0.09, "mean_absolute_difference_as_percent_of_the_mean_size": 0.8, "mean_absolute_difference_in_changes_between_members_as_percent_of_their_mean_size": 14.8}, "r²SCAN-D4 against ωB97M-V": {"on_each_member's_sign": {"agree": 3, "disagree": 0}, "on_each_pair's_order": {"agree": 3, "disagree": 0}, "mean_difference": 0.2, "mean_absolute_difference_as_percent_of_the_mean_size": 1.8, "mean_absolute_difference_in_changes_between_members_as_percent_of_their_mean_size": 22.6}, "B2GP-PLYP-D3(BJ) against ωB97M-V": {"on_each_member's_sign": {"agree": 3, "disagree": 0}, "on_each_pair's_order": {"agree": 3, "disagree": 0}, "mean_difference": -0.06, "mean_absolute_difference_as_percent_of_the_mean_size": 0.5, "mean_absolute_difference_in_changes_between_members_as_percent_of_their_mean_size": 1.7}, "CCSD(T) against ωB97M-V": {"on_each_member's_sign": {"agree": 3, "disagree": 0}, "on_each_pair's_order": {"agree": 3, "disagree": 0}, "mean_difference": -0.0433, "mean_absolute_difference_as_percent_of_the_mean_size": 0.4, "mean_absolute_difference_in_changes_between_members_as_percent_of_their_mean_size": 3.5}}}, {"quantity": "the threshold at 0 K of dissociative attachment, with the electron on what remains, in eV", "methods_and_checks": ["A threshold is the least energy that an electron has to bring for the parts at rest, with no barrier or resonance calculated, and a negative one means that the step gives out energy. Single points in PySCF, in a triple-zeta basis with diffuse functions (quadruple zeta for CCSD(T)), on ωB97X-D3(BJ) structures, with a shared spin–orbit shift and, unless the value is vertical, zero-point energy. A member may never have been made. Each ion has the lowest form that any start reached. Other isomers weren't searched for, and may lie lower. Thresholds of attachment aren't checked against measurements."], "members": [{"member": "e⁻ + SbCl → Sb⁻ + Cl", "ωB97M-V": 2.09, "PBE0-D3(BJ)": 2.13, "r²SCAN-D4": 2.14, "B2GP-PLYP-D3(BJ)": 2.11, "CCSD(T)": 2.0}, {"member": "e⁻ + SbCl2 → SbCl⁻ + Cl", "ωB97M-V": 1.67, "PBE0-D3(BJ)": 1.76, "r²SCAN-D4": 1.81, "B2GP-PLYP-D3(BJ)": 1.7, "CCSD(T)": 1.63}, {"member": "e⁻ + SbCl5 → SbCl4⁻ + Cl", "ωB97M-V": -2.08, "PBE0-D3(BJ)": -2.02, "r²SCAN-D4": -2.02, "B2GP-PLYP-D3(BJ)": -2.09, "CCSD(T)": -1.93}], "agreement": {"margin": 0.05, "all methods": {"on_each_member's_sign": {"agree": 3, "disagree": 0}, "on_each_pair's_order": {"agree": 3, "disagree": 0}}, "PBE0-D3(BJ) against ωB97M-V": {"on_each_member's_sign": {"agree": 3, "disagree": 0}, "on_each_pair's_order": {"agree": 3, "disagree": 0}, "mean_difference": 0.0633, "mean_absolute_difference_as_percent_of_the_mean_size": 3.3, "mean_absolute_difference_in_changes_between_members_as_percent_of_their_mean_size": 1.2}, "r²SCAN-D4 against ωB97M-V": {"on_each_member's_sign": {"agree": 3, "disagree": 0}, "on_each_pair's_order": {"agree": 3, "disagree": 0}, "mean_difference": 0.0833, "mean_absolute_difference_as_percent_of_the_mean_size": 4.3, "mean_absolute_difference_in_changes_between_members_as_percent_of_their_mean_size": 2.2}, "B2GP-PLYP-D3(BJ) against ωB97M-V": {"on_each_member's_sign": {"agree": 3, "disagree": 0}, "on_each_pair's_order": {"agree": 3, "disagree": 0}, "mean_difference": 0.0133, "mean_absolute_difference_as_percent_of_the_mean_size": 1.0, "mean_absolute_difference_in_changes_between_members_as_percent_of_their_mean_size": 1.0}, "CCSD(T) against ωB97M-V": {"on_each_member's_sign": {"agree": 3, "disagree": 0}, "on_each_pair's_order": {"agree": 3, "disagree": 0}, "mean_difference": 0.00667, "mean_absolute_difference_as_percent_of_the_mean_size": 4.8, "mean_absolute_difference_in_changes_between_members_as_percent_of_their_mean_size": 5.8}}}]}